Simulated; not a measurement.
{"reaction": "ReO3Me → ReO3 + Me", "what": "Loss of Me from methyltrioxorhenium as a radical, in the gas", "ligands": {"Me": "methyl"}, "about": "Each species is calculated as one uncharged molecule in vacuum, in its lowest form found, whatever its form in a real solid, liquid or vapour. Molecules are chosen to fill series, and some have never been made.", "series": ["Loss of X from ReO3X as a radical, in the gas"], "method": {"program": "The DFT code, in Gaussian basis sets, with all electrons and scalar relativity (X2C).", "structures": "Shapes, conformers and spins were searched with the learned potential OrbMol-v2. The lowest few of each spin were then relaxed in PBE0-D3(BJ), which also gave the harmonic vibrations. That used x2c-TZVPPall on C and H, and the energies' basis on other atoms.", "energies": "Single points on those structures, each with a search for lower electronic states, in x2c-TZVPPall (quadruple zeta from K on) with added diffuse functions, and with no counterpoise correction. Open shells are unrestricted, and so is a singlet where that lowers it. Each species has the spin that is lowest in ωB97M-V, which is the main method. ωB97M(2) is a double hybrid. Its second-order term can fail badly for a partly filled d shell, above all in the first row.", "CCSD(T)": "On restricted Hartree–Fock orbitals, in x2c-TZVPPall, plus MP2's change on going to x2c-QZVPPall with added diffuse functions. Hf to Hg instead have cc-pwCVTZ-PP and cc-pwCVQZ-PP, with core potentials. The valence is correlated, with any shells just under it, and the rest is frozen. It isn't extrapolated to a complete basis.", "thermal_terms": "An ideal gas at 1 bar, of rigid rotors with PBE0-D3(BJ)'s unscaled harmonic vibrations. The entropy of modes under about 100 cm⁻¹ is damped by Grimme's formula. Only one conformer counts, so entropies and free energies of floppy molecules are rough. All the methods share these terms, and the spin–orbit shift.", "charges_and_bond_orders": "Intrinsic charges and spin populations come from the DFT code's own form of intrinsic atomic orbitals, and bond orders are Wiberg–Mayer indices in similar orbitals.", "spin_orbit_coupling": "Its shift is that of self-consistent two-component PBE0, in a triple-zeta basis with spin–orbit core potentials on heavy atoms. A light degenerate radical has its first-order lowering instead, and a free F, Cl or Br atom has its hydride's shift plus that lowering (an atom's from the DFT code's built-in PBE atom)."}, "check_against_measurements": "On 30 measured transition metals' bond enthalpies (nearly all to F, Cl or methyl, and none of them to Zr or Hf), ωB97M-V is off by a mean of 18 kJ/mol (4.8%), and passes the marks that were set beforehand. Its changes between like molecules are 23% off, and 47 of the 49 clear ones have the right sign. The other methods' mean errors are PBE0-D3(BJ) 3.7%, r²SCAN-D4 6.2%, ωB97M(2) 5.3%, CCSD(T) 3.8% on 25. CCSD(T)'s leaves out 1 case with a free Cu atom or opposed spins, withheld by a rule made after this check showed that such values can be far off.", "check_of_the_search": "Of 139 random reactions that were searched again, with 2.5 times the effort and other random starts, 0 of 263 species and 2 of 32 saddles came out over 4 kJ/mol lower. The largest fall in a barrier was 41 kJ/mol (13%). The reaction enthalpies moved by a mean of 0.1 kJ/mol (0.04%). That leaves out 1 whose repeat hadn't ended.", "products_less_reactants": {"enthalpy_at_298_K_kJ_per_mol": {"ωB97M-V": 332.7, "PBE0-D3(BJ)": 335.6, "r²SCAN-D4": 327.6, "ωB97M(2)": 341.1, "CCSD(T)": 331.8}, "agreement": "The 5 values agree on its sign. They span 13 kJ/mol, or 4% of ωB97M-V's.", "its_parts_kJ_per_mol": {"ωB97M-V electronic energy": 347.3, "spin–orbit shift": -1.0, "PBE0-D3(BJ) zero-point energy": -19.1, "heating to 298 K": 5.5}, "PBE0-D3(BJ)_entropy_at_298_K_J_per_mol_K": 166, "ωB97M-V_Gibbs_energy_at_1_bar_kJ_per_mol": {"298 K": 283, "500 K": 250, "700 K": 217}, "D3(BJ)_dispersion's_part_of_PBE0's_value_kJ_per_mol": 7.4}, "the_broken_bond_in_PBE0-D3(BJ)": {"ligand": "Me", "distances_Å": {"Re–C": 2.067}, "bond_order": 0.85, "relaxed_force_constant_N_per_m": 270, "ligand's_intrinsic_charge_e": -0.21, "ligand's_Bader_charge_e": -0.21, "electronic_energy_to_part_the_unrelaxed_fragments_kJ_per_mol": 380, "their_relaxation_afterwards_kJ_per_mol": {"the rest": -2, "the ligand": -28}}, "ceilings_on_the_rate": {"method": "A rough ceiling, as no path was searched: the equilibrium constant, times the rate at which the two products would rejoin if every collision of hard spheres 5 Å across did so, and at most kT/h. A barrier to rejoining, a change of spin or the need to line up makes the real rate lower, perhaps by powers of ten. It's the forward rate alone, in the high-pressure limit, so a small molecule at a reactor's pressure can be far slower, and a surface far faster. The rates aren't checked against measurements, and an error of 10 kJ/mol changes one 8-fold at 300 °C. The methods share their entropies, whose error can be tenfold too, and isn't in the spread.", "200 °C": {"log10_of_the_rate_per_s": {"ωB97M-V": -18.0, "PBE0-D3(BJ)": -18.4, "r²SCAN-D4": -17.5, "ωB97M(2)": -19.0, "CCSD(T)": -17.9}, "spread_across_methods_in_powers_of_ten": 1.5, "in_ωB97M-V": {"set_by": "the products' parting", "ΔH_kJ_per_mol": 333, "log10_of_the_prefactor_of_exp(−ΔH/RT)_per_s": 18.7}}, "300 °C": {"log10_of_the_rate_per_s": {"ωB97M-V": -11.7, "PBE0-D3(BJ)": -11.9, "r²SCAN-D4": -11.2, "ωB97M(2)": -12.4, "CCSD(T)": -11.6}, "spread_across_methods_in_powers_of_ten": 1.2, "in_ωB97M-V": {"set_by": "the products' parting", "ΔH_kJ_per_mol": 332, "log10_of_the_prefactor_of_exp(−ΔH/RT)_per_s": 18.6}}, "400 °C": {"log10_of_the_rate_per_s": {"ωB97M-V": -7.2, "PBE0-D3(BJ)": -7.4, "r²SCAN-D4": -6.8, "ωB97M(2)": -7.9, "CCSD(T)": -7.1}, "spread_across_methods_in_powers_of_ten": 1.0, "in_ωB97M-V": {"set_by": "the products' parting", "ΔH_kJ_per_mol": 331, "log10_of_the_prefactor_of_exp(−ΔH/RT)_per_s": 18.5}}}, "species": [{"species": "ReO3Me", "name": "methyltrioxorhenium", "formula": "CH3O3Re", "spin": "singlet", "starts_relaxed": {"by the learned potential": 16, "by DFT, until clearly higher": 3}, "in_PBE0-D3(BJ)": {"bonds_to_the_centre": [{"ligand": "O", "count": 3, "distances_Å": {"Re–O": 1.69}, "bond_order": 1.61, "relaxed_force_constant_N_per_m": 923, "ligand's_intrinsic_charge_e": -0.59}, {"ligand": "Me", "count": 1, "distances_Å": {"Re–C": 2.067}, "bond_order": 0.85, "relaxed_force_constant_N_per_m": 270, "ligand's_intrinsic_charge_e": -0.21}], "angles_degrees": {"C–Re–O": [106], "O–Re–O": [113]}, "centre's_charge_e": {"intrinsic": 1.98, "Bader": 2.7}, "dipole_moment_D": 3.14, "highest_filled_level_eV": -9.68, "orbital_gap_eV": 6.84, "zero_point_energy_kJ_per_mol": 121.0, "entropy_at_298_K_J_per_mol_K": 327, "strongest_harmonic_infrared_bands_[cm⁻¹,km/mol]": [[271, 15], [585, 16], [1030, 357], [1076, 23], [1422, 19]], "atoms_Å": "Re 0.000 0.000 0.000; O 1.049 -1.204 -0.553; O -1.067 0.540 -1.194; O -0.783 -0.421 1.437; C 1.196 1.622 0.463; H 1.909 1.329 1.234; H 1.729 1.939 -0.435; H 0.567 2.435 0.828"}}, {"species": "ReO3", "name": "rhenium trioxide", "formula": "O3Re", "spin": "doublet", "⟨S²⟩_in_ωB97M-V": 0.754, "starts_relaxed": {"by the learned potential": 16, "by DFT, until clearly higher": 5}, "in_PBE0-D3(BJ)": {"bonds_to_the_centre": [{"ligand": "O", "count": 3, "distances_Å": {"Re–O": 1.691}, "bond_order": 1.67, "relaxed_force_constant_N_per_m": 907, "ligand's_intrinsic_charge_e": -0.6}], "angles_degrees": {"O–Re–O": [115]}, "centre's_charge_e": {"intrinsic": 1.79, "Bader": 2.48}, "centre's_intrinsic_spin_population": 0.97, "dipole_moment_D": 1.92, "highest_filled_level_eV": -8.9, "orbital_gap_eV": 3.92, "zero_point_energy_kJ_per_mol": 23.7, "entropy_at_298_K_J_per_mol_K": 299, "strongest_harmonic_infrared_bands_[cm⁻¹,km/mol]": [[189, 18], [332, 2], [1021, 354], [1072, 7]], "atoms_Å": "Re 0.000 0.000 0.000; O 0.429 0.712 -1.473; O 1.288 -0.631 0.896; O -1.385 -0.969 -0.046"}}, {"species": "Me", "name": "methyl radical", "formula": "CH3", "smiles": "[CH3]", "spin": "doublet", "⟨S²⟩_in_ωB97M-V": 0.753}], "run_times": ["search over shapes, conformers and spins, with the learned potential OrbMol-v2, 3 runs (4 to 8 atoms): 14 to 22 s each on 4 vCPUs (AMD EPYC).", "PBE0-D3(BJ) relaxations and vibrations, in the DFT code, 3 runs (4 to 8 atoms): 14 to 353 s each on 4 vCPUs (AMD EPYC, Intel Xeon).", "single points in four functionals, with PBE0's charges and bond orders, in the DFT code, 3 runs (4 to 8 atoms): 15 to 74 s each on 4 vCPUs (AMD EPYC).", "PBE0 single points without and with spin–orbit coupling, in the DFT code, 3 runs (4 to 8 atoms): 3 to 11 s each on 4 vCPUs (AMD EPYC).", "CCSD(T) in a triple-zeta basis, and MP2 in a quadruple-zeta one, in the DFT code (8 atoms): 41 s on 16 vCPUs (AMD EPYC).", "CCSD(T) in a triple-zeta basis, and MP2 in a quadruple-zeta one, in the DFT code (4 atoms): 109 s on 8 vCPUs (AMD EPYC).", "CCSD(T) in a triple-zeta basis, and MP2 in a quadruple-zeta one, in the DFT code (4 atoms): 4 s on 4 vCPUs (AMD EPYC).", "PBE0-D3(BJ) single points of the two unrelaxed fragments, in the DFT code (4 atoms): 8 s on 4 vCPUs (AMD EPYC)."]}